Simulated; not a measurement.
{"formula": "ZrIrB4", "space_group": "Pbam", "property": "optical response and colour of a metal", "method": {"name": "r²SCAN", "program": "dft", "known_error": "In our tests on 21 metals, its reflectance near 633 nm missed the measured one by 4 percentage points in the median, but by 19 to 28 in copper, TiN and AuAl₂, and in an earlier test by 38 in VN."}, "notes": ["The spectrum is that of independent particles, without local fields or spin–orbit coupling. The free electrons' damping isn't calculated, but taken as 0.1 eV. The transitions between bands are smeared by 0.1 eV, and their lifetimes, which would smooth peaks and dips, are left out.", "A reflectance is a flat surface's at normal incidence, and the colour is that of its mirror reflection in daylight. They and ε are means over polarisations. The film is free-standing and has that mean ε, and the sunlight is AM1.5G. The sphere is far smaller than the wavelength, and a value for a range is a mean over photon energy.", "The lowest plasmon is taken as the first energy at which ε₁ rises through zero with an ε₂ under 2, or under 5 if that zero is sharp. The strongest peak of energy loss can lie far higher. Over 8 eV ε₁ often grazes zero, so the plasmon can be many eV wide, and another zero could have counted. Its energy hasn't been tested against measurement."], "structure": {"cell": {"a": 5.902, "b": 11.449, "c": 3.437}, "sites": [["Zr", "4g", 0.1287, 0.1476, 0], ["Ir", "4g", 0.1415, 0.4016, 0], ["B", "4h", 0.0303, 0.6932, 0.5], ["B", "4h", 0.1171, 0.5473, 0.5], ["B", "4h", 0.1299, 0.968, 0.5], ["B", "4h", 0.1989, 0.8121, 0.5]], "relaxed_in": "r²SCAN", "starting_structure": "a calculated one from the Alexandria database"}, "values": {"unscreened_plasma_energy_of_free_electrons_eV": 3.24, "least_unscreened_plasma_energy_over_polarisations_eV": 3.1, "polarisation_of_plasmon_and_onset": "along c", "lowest_plasmon_eV": 22.35, "interband_onset_eV": null, "reflectance_percent": {"450 nm": 46, "550 nm": 46, "633 nm": 50, "650 nm": 51}, "permittivity_at_633_nm": {"ε1": 2.1, "ε2": 17}, "interband_ε2": {"0.5 eV": 74, "0.75 eV": 55, "1 eV": 37, "1.25 eV": 32, "1.5 eV": 24, "2 eV": 16, "3 eV": 13, "5 eV": 9.5}, "colour_CIELAB": {"L*": 74, "a*": 2, "b*": 1, "C*": 2}, "sunlight_absorbed_by_an_opaque_piece_percent": 44, "daylight_through_a_10_nm_film_percent": 28, "width_of_hyperbolic_range_eV": 0.0, "absorption_of_a_small_sphere_in_water_um2_per_um3": {"400 to 700 nm": 15, "700 to 1350 nm": 5.2}, "mean_interband_ε2_from_800_to_2500_nm": 43}, "ground_state": {"method": "r²SCAN", "program": "dft", "energy_above_hull_meV_per_atom": 68, "magnetic_order": "none"}, "notes_on_the_results": {"notes": ["The free electrons' plasma energy is 3.24 eV (3.1 along a, 3.1 along b and 3.5 along c). The plasmon is given for light polarised along c, where the crystal conducts best. That polarisation's ε₁ first rises through zero at 1.28 eV, but with an ε₂ of 26 that is too damped to count as a plasmon. The lowest zero that is sharp, or has little loss, is the plasmon at 22.35 eV.", "For light polarised along c, the ε₂ of the transitions between bands is already over 1 at 0.3 eV, the lowest energy that is looked at, so no onset is given. A clear window, in which it stays under 1 just above the plasmon, is looked for only where the plasmon lies under 5 eV.", "At 633 nm, by axis, ε is 4.2 + 18i along a, −3.7 + 13i along b and 5.6 + 19i along c. Depending on the polarisation, it reflects 49% along a, 53% along b and 49% along c, a contrast of 4 points.", "The absorption of a small sphere of it in water has no strong, clear peak between 0.5 and 5 eV, but rises to 43 μm² per μm³ by 5 eV. The sphere's plasmon needs ε₁ near −3.5 and a small ε₂.", "From 6.23 eV to 8 eV, the highest that is looked at, ε₁ is negative for one polarisation and positive for another, and that is the widest of several such stretches. But to count as hyperbolic it has to be larger in size than ε₂ in both, and no such range is 0.05 eV wide. Within that stretch it comes nearest at 7.60 eV, where ε is 1.8 + 7.5i along a, 3.1 + 8.4i along b and −1.6 + 8.7i along c."]}, "run_times": {"this_property": ["r²SCAN single point with independent-particle optics (24 atoms, 270 k-points, 135-point k-mesh for the optics, 204 bands, k·p interpolation between the k-points): 47 s on 16 vCPUs (AMD EPYC)."]}}